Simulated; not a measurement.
{"case": "Se in place of As at the interface of Pt(001) on GaAs(001)", "method": "The results below are calculated by density functional theory, and not measured. Each follows the name of its functional. The learned potential PET-MAD relaxed 56 starting structures. From its lowest and displacements of the best, r²SCAN in our DFT code (PAW, 500 eV, Gaussian smearing of 0.1 eV) relaxed 12 to 0.02 eV/Å on a shifted 3×3 k-mesh, and gave the listed sites' values on 5×5. The slab has a dipole correction. Its two ends are held, at the distance that PET-MAD's relaxation or else the clean cell gave, unless r²SCAN's stress across it was over 0.3 GPa and so reset that. HSE06, also in our DFT code, ran on the whole cell at r²SCAN's structures. Its value is its difference from r²SCAN on 2×2, added to r²SCAN's. Taking that on 2×2 with another shift instead moves the energies and shifts that are given by up to 0.04 eV. For 3 of HSE06's sites our DFT code warned that a state with a gap or unpaired electrons might lie lower, which wasn't pursued. Band edges are the bulk crystal's in the same functional, placed in the cell by the potential at its atoms. For the lower density, only each region's lowest site, and any undistorted rival of a distorted one, were relaxed again by r²SCAN in a wider cell, with spin where they had it and values on 3×3. The meshes leave a change of under about 0.03 eV between the densities unresolved. A site has spin only where a moment is given. Nothing has spin–orbit coupling.", "check_against_measurements": "Too few measurements were found to check this method on compounds: r²SCAN missed 5 measured shifts of the barrier, all but one by hydrogen at an unknown density, by 0.06 eV (root mean square), against 0.14 eV for guessing no change. At contacts on Si and Ge the same method failed its checks of both segregation energies and shifts. No measurement tested a segregation or partition energy at a contact on a compound, which site is lowest, the barriers themselves, or any value in HSE06 or at the lower density.", "numerical_checks": "In 24 cases at contacts, r²SCAN single points in VASP came within 0.08 eV of our DFT code's for one segregation energy each and any shift, and a finer k-mesh moved those by up to 0.04 eV. A longer search found no lower site for that energy but for a form of Se in Si that only a dense sheet can take. A slab thinner by a fifth moved four dopants' energies at one contact by up to 0.07 eV from the semiconductor's interior and 0.13 eV from the metal's.", "limits": "This is one ordered interface at 0 K, with one dopant atom in each cell. It has no steps, dislocations, vacancies, clusters or second phases, which can dominate a real sample, and nothing tests whether so much of the dopant would dissolve.", "interface": "Calculated figures here are r²SCAN's, unless another method is named. Pt (fcc, space group Fm-3m, with a = 3.94 Å before straining) is laid with its (001) face on GaAs(001), and its [1 0 0] direction along the semiconductor's [1 1 0]. The semiconductor has r²SCAN's own lattice, and the contact is strained to fit it, by +1.7% both along that direction and across it. That leaves it under a mean tension of 1.9 GPa, which a relaxed film lacks. That stress lowers a dopant's energy inside the contact by about 0.06 eV for each 5 Å³ that it adds, and does the opposite for one that shrinks the crystal. This orientation was picked because it fits a small cell, and needn't be the one in which a real film grows. The GaAs ends in a plane of 4 Ga. The next plane has 8 Pt, and the one over it 8 Pt. The bonds from the semiconductor to the contact, up to 1.2 times the sum of the covalent radii, are 16 Ga–Pt of 2.54 to 2.59 Å and 2 As–Pt of 2.69 Å. The slab has 30 Å of the semiconductor under 16 Å of the contact. The contact's far face is held on the strained crystal's sites, and is bare. The clean slab is calculated without spin, though r²SCAN would give the contact moments of up to 0.4 μB an atom, which the real metal lacks. Hydrogen closes 6 of the 8 bonds of the semiconductor's far face, and lone pairs fill the rest. The learned potential PET-MAD searched over where each crystal ends and how the two lie, with single atoms of Pt added or removed, and r²SCAN relaxed 10 of its lowest structures. The lowest of those was taken, with chemical potentials in the middle of their range. Short anneals with that potential then found no lower arrangement of the same atoms. The search may have missed a lower structure, and kept only abrupt ones, so any mixing or further reaction of the two crystals is left out. The structure wasn't compared with a measured one.", "definitions": "The segregation energy is that of the cell with Se on the lowest site found at the interface, less that with it on the lowest found in one side's interior, both in place of As. It is negative where the dopant prefers the interface, which reaches from about 5.3 Å under the boundary to 3.7 Å over it. The boundary is the height at which GaAs, below, meets Pt. The energies in sites count from that lowest site at the interface. Every cell is neutral and has one dopant, so in an interior too the dopants form a sheet. Its carriers can pass to the other side, 1 to 2 nm away, so that reference isn't a bulk crystal's at a set Fermi level. The shift is the doped cell's barrier for electrons less the clean cell's, from the electrostatic potential at the deep atoms of each side, so that it includes any band bending in the first 1 to 2 nm. The barrier for holes changes by as much the other way. A barrier lies between the Fermi level and a band edge of bulk GaAs, and is negative where the Fermi level is in that band. It wasn't tried in place of Ga or Pt or as an interstitial, where it may lie lower.", "warnings": ["HSE06 had a coarse k-mesh here, on which other contacts' shifts were up to about 0.1 eV off.", "Inside GaAs the dopant trades some charge with Pt, which lowers that reference by an amount that depends on its depth and density.", "Some of these results are doubtful; see the notes after them."], "dopant_density_in_1e14_per_cm2": 1.56, "segregation_energy_eV": {"from the interior of GaAs": {"r2SCAN": -1.2, "HSE06": -1.3}}, "electron_barrier_shift_eV": {"r2SCAN": 0.0, "HSE06": 0.03}, "lowest_site_at_the_interface": {"relaxed_in": "r2SCAN", "place": "the second atomic layer of GaAs", "sort": "in place of As", "height_over_the_boundary_A": -2.5, "neighbours": "4 Ga at 2.49 to 2.67 Å", "replaces_atom": 101}, "barriers_eV": {"r2SCAN": {"clean": {"for electrons": 0.59, "for holes": 0.37}, "doped": {"for electrons": 0.59, "for holes": 0.37}}, "HSE06": {"clean": {"for electrons": 0.84, "for holes": 0.51}, "doped": {"for electrons": 0.87, "for holes": 0.48}}}, "at_a_lower_density_in_r2SCAN": {"dopant_density_in_1e14_per_cm2": 0.78, "segregation_energy_eV": {"from the interior of GaAs": -0.95}, "electron_barrier_shift_eV": 0.03, "neighbours_at_the_interface": "4 Ga at 2.48 to 2.65 Å"}, "sites": [{"relaxed_in": "r2SCAN", "place": "the interior of GaAs", "sort": "in place of As", "height_over_the_boundary_A": -16.4, "neighbours": "4 Ga at 2.56 to 2.57 Å", "replaces_atom": 38, "counts_as_the_interface": false, "energy_eV": {"r2SCAN": 1.2, "HSE06": 1.3}, "raises_the_upper_ends_levels_against_the_lowers_by_eV": {"r2SCAN": 1.19}}, {"relaxed_in": "r2SCAN", "place": "the eighth atomic layer of GaAs", "sort": "in place of As", "height_over_the_boundary_A": -10.8, "neighbours": "4 Ga at 2.54 to 2.59 Å", "replaces_atom": 42, "counts_as_the_interface": false, "energy_eV": {"r2SCAN": 0.89}, "raises_the_upper_ends_levels_against_the_lowers_by_eV": {"r2SCAN": 1.1}}, {"relaxed_in": "r2SCAN", "place": "the fourth atomic layer of GaAs", "sort": "in place of As", "height_over_the_boundary_A": -5.1, "neighbours": "4 Ga at 2.53 to 2.60 Å", "replaces_atom": 79, "counts_as_the_interface": true, "energy_eV": {"r2SCAN": 0.38, "HSE06": 0.37}, "electron_barrier_shift_eV": {"r2SCAN": -0.44, "HSE06": -0.47}}, {"relaxed_in": "r2SCAN", "place": "the second atomic layer of GaAs", "sort": "in place of As", "height_over_the_boundary_A": -2.5, "neighbours": "4 Ga at 2.49 to 2.67 Å", "replaces_atom": 101, "counts_as_the_interface": true, "energy_eV": {"r2SCAN": 0.0, "HSE06": 0.0}, "electron_barrier_shift_eV": {"r2SCAN": 0.0, "HSE06": 0.03}}], "change_in_an_electrons_potential_energy": {"about": "In r²SCAN, with the dopant on that lowest site: the median over the other atoms in slices of 4 Å, against the deep atoms of GaAs.", "height_over_the_boundary_A": [-30, -26, -22, -18, -14, -10, -7, -2, 2, 6, 9, 13, 16], "eV": [0.0, 0.0, 0.0, 0.0, 0.0, 0.0, -0.01, -0.02, -0.02, -0.01, 0.0, 0.0, 0.0]}, "structures": {"about": "Cartesian positions in Å, both relaxed in r²SCAN. The doped one has the lowest site at the interface, and began from PET-MAD's relaxed structure. Atoms count from 1.", "cell": [[8.0141, 0.0, 0.0], [0.0, 8.0141, 0.0], [0.0, 0.0, 60.8403]], "boundary_z": 38.16, "held_atoms": [1, 2, 8, 9, 15, 16, 22, 23, 29, 30, 31, 32, 33, 34, 123, 124, 129, 130, 135, 136, 141, 142, 147, 148, 153, 154, 159, 160, 165, 166], "clean": ["As 1.995 0.055 7.341", "Ga 4.171 4.026 8.948", "As 3.997 6.024 10.361", "Ga 6.001 1.984 11.778", "As 6.001 4.008 13.180", "Ga -0.001 0.003 14.614", "As 8.004 2.006 16.031", "As 1.994 3.874 7.729", "Ga 3.824 0.018 8.948", "As 3.997 2.017 10.360", "Ga 6.001 6.032 11.780", "As 6.001 0.002 13.211", "Ga 7.995 4.010 14.614", "As 8.004 6.013 16.031", "As 6.002 7.880 7.730", "Ga 7.831 4.026 8.948", "As 8.005 6.025 10.361", "Ga 1.994 2.025 11.780", "As 1.994 4.009 13.212", "Ga 3.989 0.003 14.614", "As 3.998 2.006 16.031", "As 6.001 4.060 7.341", "Ga 0.165 0.019 8.948", "As 8.005 2.018 10.361", "Ga 1.994 5.991 11.779", "As 1.994 0.001 13.181", "Ga 4.007 4.010 14.614", "As 3.998 6.013 16.031", "H 1.994 6.561 7.213", "H 1.994 4.654 6.445", "H 1.993 2.507 7.095", "H 6.002 6.513 7.095", "H 6.001 0.646 6.446", "H 6.001 2.552 7.217", "Ga 1.994 6.011 17.447", "As 1.994 0.003 18.863", "Ga 3.996 4.010 20.285", "As 3.994 6.013 21.703", "Ga 6.001 2.006 23.114", "As 6.001 4.010 24.529", "Ga 7.995 0.003 25.956", "As 7.990 2.006 27.374", "Ga 1.994 6.013 28.763", "As 1.994 0.003 30.169", "Ga 3.955 4.010 31.629", "Ga 1.994 2.009 17.448", "As 1.994 4.010 18.867", "Ga 3.994 0.003 20.285", "As 3.994 2.006 21.702", "Ga 6.001 6.014 23.114", "As 6.001 0.003 24.530", "Ga 7.995 4.010 25.956", "As 7.990 6.013 27.374", "Ga 1.994 2.006 28.763", "As 1.994 4.010 30.169", "Ga 3.955 0.003 31.629", "Ga 6.001 6.016 17.451", "As 6.001 0.003 18.871", "Ga 8.005 4.010 20.285", "As 8.007 6.013 21.703", "Ga 1.994 2.007 23.127", "As 1.994 4.010 24.548", "Ga 4.006 0.003 25.956", "As 4.012 2.006 27.374", "Ga 6.001 6.013 28.821", "As 6.001 0.003 30.251", "Ga 0.032 4.010 31.629", "Ga 6.001 2.004 17.450", "As 6.001 4.010 18.867", "Ga 8.007 0.003 20.285", "As 8.007 2.006 21.702", "Ga 1.994 6.013 23.127", "As 1.994 0.003 24.547", "Ga 4.006 4.010 25.956", "As 4.012 6.013 27.374", "Ga 6.001 2.006 28.821", "As 6.001 4.010 30.251", "Ga 0.032 0.003 31.629", "As 3.927 6.013 33.047", "Ga 6.000 2.006 34.329", "As 6.000 4.010 35.696", "Ga 7.819 0.003 37.338", "Pt 7.984 2.006 38.904", "Pt 6.000 2.006 40.954", "Pt 3.981 2.006 42.836", "Pt 3.919 0.003 40.898", "Pt 1.993 0.003 42.835", "Pt 1.993 0.002 38.725", "As 3.927 2.006 33.047", "Ga 6.000 6.013 34.329", "As 6.000 0.003 35.696", "Ga 7.819 4.010 37.338", "Pt 7.983 6.014 38.904", "Pt 6.000 6.013 40.954", "Pt 3.981 6.014 42.836", "Pt 3.919 4.010 40.898", "Pt 1.993 4.010 42.835", "Pt 1.993 4.011 38.725", "As 0.059 6.013 33.047", "Ga 1.993 2.006 34.605", "As 1.993 4.010 36.041", "Ga 4.181 0.003 37.338", "Pt 4.016 2.006 38.904", "Pt 1.993 2.006 40.847", "Pt 0.005 2.006 42.836", "Pt 0.067 0.003 40.898", "Pt 6.000 0.003 42.812", "Pt 6.000 0.003 39.110", "As 0.059 2.006 33.047", "Ga 1.993 6.013 34.606", "As 1.993 0.003 36.041", "Ga 4.181 4.010 37.338", "Pt 4.017 6.013 38.904", "Pt 1.993 6.013 40.847", "Pt 0.005 6.014 42.836", "Pt 0.067 4.010 40.898", "Pt 6.000 4.010 42.812", "Pt 6.000 4.010 39.110", "Pt 6.000 2.006 44.730", "Pt 4.005 2.006 46.669", "Pt 1.993 2.007 48.607", "Pt 8.002 2.007 50.527", "Pt 6.000 2.006 52.421", "Pt 3.997 2.006 54.340", "Pt 3.995 0.003 44.751", "Pt 1.993 0.003 46.679", "Pt 8.006 0.003 48.605", "Pt 6.000 0.003 50.523", "Pt 3.996 0.003 52.421", "Pt 1.993 0.003 54.340", "Pt 6.000 6.014 44.730", "Pt 4.005 6.014 46.669", "Pt 1.993 6.014 48.607", "Pt 8.002 6.014 50.527", "Pt 6.000 6.014 52.421", "Pt 3.997 6.014 54.340", "Pt 3.995 4.010 44.751", "Pt 1.993 4.010 46.679", "Pt 8.006 4.010 48.605", "Pt 6.000 4.010 50.523", "Pt 3.996 4.010 52.421", "Pt 1.993 4.010 54.340", "Pt 1.993 2.006 44.754", "Pt 7.995 2.006 46.669", "Pt 6.000 2.007 48.611", "Pt 3.997 2.007 50.527", "Pt 1.993 2.006 52.421", "Pt 8.004 2.006 54.340", "Pt 8.005 0.003 44.751", "Pt 6.000 0.003 46.675", "Pt 3.994 0.003 48.605", "Pt 1.993 0.003 50.526", "Pt 8.004 0.003 52.421", "Pt 6.000 0.003 54.340", "Pt 1.993 6.014 44.754", "Pt 7.995 6.014 46.669", "Pt 6.000 6.014 48.611", "Pt 3.997 6.014 50.527", "Pt 1.993 6.014 52.421", "Pt 8.004 6.014 54.340", "Pt 8.005 4.010 44.751", "Pt 6.000 4.010 46.675", "Pt 3.994 4.010 48.605", "Pt 1.993 4.010 50.526", "Pt 8.004 4.010 52.421", "Pt 6.000 4.010 54.340"], "doped": ["As 1.995 0.055 7.221", "Ga 4.171 4.026 8.828", "As 3.997 6.024 10.240", "Ga 6.001 1.984 11.655", "As 6.001 4.008 13.056", "Ga -0.001 0.002 14.488", "As 8.005 2.006 15.904", "As 1.994 3.874 7.609", "Ga 3.824 0.018 8.828", "As 3.997 2.017 10.239", "Ga 6.001 6.032 11.657", "As 6.001 0.002 13.087", "Ga 7.995 4.009 14.488", "As 8.004 6.013 15.904", "As 6.002 7.880 7.610", "Ga 7.831 4.026 8.828", "As 8.004 6.025 10.239", "Ga 1.994 2.025 11.657", "As 1.994 4.009 13.087", "Ga 3.988 0.002 14.488", "As 3.997 2.006 15.904", "As 6.001 4.060 7.222", "Ga 0.165 0.019 8.828", "As 8.005 2.018 10.239", "Ga 1.994 5.991 11.656", "As 1.994 0.001 13.056", "Ga 4.006 4.010 14.488", "As 3.997 6.013 15.904", "H 1.994 6.561 7.093", "H 1.994 4.654 6.326", "H 1.993 2.507 6.975", "H 6.002 6.513 6.976", "H 6.001 0.646 6.326", "H 6.001 2.552 7.098", "Ga 1.994 6.010 17.320", "As 1.994 0.002 18.735", "Ga 3.999 4.009 20.153", "As 3.999 6.013 21.569", "Ga 6.001 2.005 22.987", "As 6.001 4.009 24.404", "Ga 8.008 0.002 25.818", "As 8.008 2.006 27.235", "Ga 1.994 6.013 28.659", "As 1.993 0.002 30.077", "Ga 4.007 4.009 31.486", "Ga 1.994 2.008 17.321", "As 1.994 4.009 18.739", "Ga 3.997 0.002 20.153", "As 3.999 2.006 21.569", "Ga 6.001 6.013 22.987", "As 6.001 0.002 24.405", "Ga 8.007 4.009 25.818", "As 8.008 6.012 27.234", "Ga 1.994 2.006 28.659", "As 1.993 4.010 30.079", "Ga 4.008 0.002 31.484", "Ga 6.001 6.015 17.320", "As 6.001 0.002 18.738", "Ga 8.003 4.009 20.153", "As 8.004 6.013 21.569", "Ga 1.994 2.006 22.984", "As 1.994 4.009 24.400", "Ga 3.995 0.002 25.818", "As 3.994 2.006 27.235", "Ga 6.001 6.011 28.643", "As 6.000 0.002 30.055", "Ga -0.021 4.009 31.486", "Ga 6.001 2.003 17.320", "As 6.001 4.009 18.734", "Ga 8.005 0.002 20.153", "As 8.004 2.006 21.569", "Ga 1.994 6.012 22.984", "As 1.994 0.002 24.399", "Ga 3.995 4.009 25.818", "As 3.994 6.012 27.235", "Ga 6.001 2.006 28.643", "As 6.000 4.009 30.057", "Ga -0.022 0.002 31.484", "As 4.030 6.014 32.901", "Ga 6.000 1.999 34.388", "As 6.000 4.009 35.782", "Ga 8.036 0.003 37.296", "Pt 8.008 2.001 38.876", "Pt 6.000 1.995 40.920", "Pt 3.996 2.004 42.854", "Pt 4.002 0.003 40.909", "Pt 1.993 0.003 42.826", "Pt 1.993 0.002 39.014", "As 4.030 2.005 32.900", "Ga 6.000 6.019 34.388", "As 6.000 0.002 35.812", "Ga 7.980 4.010 37.358", "Pt 8.008 6.018 38.876", "Pt 6.000 6.024 40.920", "Pt 3.996 6.015 42.854", "Pt 3.983 4.009 40.924", "Pt 1.993 4.010 42.830", "Pt 1.993 4.009 39.005", "As -0.045 6.014 32.901", "Ga 1.993 1.941 34.241", "Se 1.993 4.011 35.624", "Ga 3.964 0.002 37.296", "Pt 3.993 2.001 38.876", "Pt 1.993 2.003 40.921", "Pt -0.010 2.004 42.854", "Pt -0.016 0.003 40.909", "Pt 6.000 0.003 42.823", "Pt 6.000 0.003 38.960", "As -0.045 2.005 32.901", "Ga 1.993 6.082 34.241", "As 1.993 0.004 35.743", "Ga 4.020 4.010 37.359", "Pt 3.993 6.018 38.877", "Pt 1.993 6.015 40.921", "Pt -0.010 6.016 42.854", "Pt 0.003 4.010 40.924", "Pt 6.000 4.009 42.821", "Pt 6.001 4.010 39.051", "Pt 6.000 2.008 44.744", "Pt 3.999 2.006 46.673", "Pt 1.993 2.007 48.611", "Pt 8.004 2.006 50.531", "Pt 6.000 2.007 52.421", "Pt 3.997 2.007 54.340", "Pt 3.996 0.003 44.757", "Pt 1.993 0.003 46.684", "Pt 8.003 0.003 48.608", "Pt 6.000 0.003 50.528", "Pt 3.996 0.003 52.421", "Pt 1.993 0.003 54.340", "Pt 6.000 6.012 44.744", "Pt 3.999 6.014 46.673", "Pt 1.993 6.013 48.611", "Pt 8.004 6.014 50.531", "Pt 6.000 6.014 52.421", "Pt 3.997 6.014 54.340", "Pt 3.995 4.010 44.758", "Pt 1.993 4.010 46.683", "Pt 8.004 4.010 48.609", "Pt 6.000 4.010 50.527", "Pt 3.996 4.010 52.421", "Pt 1.993 4.010 54.340", "Pt 1.993 2.006 44.751", "Pt 8.001 2.006 46.673", "Pt 6.000 2.006 48.613", "Pt 3.996 2.006 50.531", "Pt 1.993 2.007 52.421", "Pt 8.004 2.007 54.340", "Pt 8.003 0.003 44.757", "Pt 6.000 0.003 46.682", "Pt 3.997 0.003 48.608", "Pt 1.993 0.003 50.526", "Pt 8.004 0.003 52.421", "Pt 6.000 0.003 54.340", "Pt 1.993 6.014 44.751", "Pt 8.001 6.014 46.673", "Pt 6.000 6.014 48.613", "Pt 3.996 6.014 50.531", "Pt 1.993 6.014 52.421", "Pt 8.004 6.014 54.340", "Pt 8.005 4.010 44.758", "Pt 6.000 4.010 46.683", "Pt 3.996 4.010 48.609", "Pt 1.993 4.010 50.526", "Pt 8.004 4.010 52.421", "Pt 6.000 4.010 54.340"]}, "notes_on_the_results": {"warnings": ["In r²SCAN a site about halfway to the interior of GaAs differs from the like site there by −0.31 eV, so that reference depends on its depth or its neighbours.", "In r²SCAN the segregation energy from GaAs changes by +0.25 eV at the lower density, so the main value isn't a lone dopant's."]}, "run_times": ["r²SCAN relaxation in our DFT code, 22 runs (166 atoms): 454 to 1,726 s each on 16 vCPUs (AMD EPYC).", "search of the dopant's sites with the learned potential PET-MAD (166 atoms): 279 s on 16 vCPUs (AMD EPYC).", "r²SCAN single point in our DFT code, 11 runs (166 to 332 atoms): 355 to 2,156 s each on 32 vCPUs (AMD EPYC).", "HSE06 single point in our DFT code, 5 runs (166 atoms): 473 to 671 s each on 32 vCPUs (AMD EPYC).", "r²SCAN single point in our DFT code, 8 runs (166 atoms): 158 to 244 s each on 16 vCPUs (AMD EPYC).", "run in our DFT code that needed a larger machine, 3 runs (166 atoms): 586 to 710 s each on 32 vCPUs (AMD EPYC).", "run in our DFT code that needed a larger machine (166 atoms): 490 s on 60 vCPUs (AMD EPYC).", "HSE06 single point in our DFT code, 3 runs (166 atoms): 549 to 1,078 s each on 60 vCPUs (AMD EPYC, Intel Xeon).", "r²SCAN relaxation in our DFT code, 4 runs (332 atoms): 506 to 1,136 s each on 32 vCPUs (AMD EPYC).", "r²SCAN band edges of a bulk crystal in our DFT code, 2 runs (2 atoms): 5 to 7 s each on 16 vCPUs (AMD EPYC).", "HSE06 band edges of a bulk crystal in our DFT code (2 atoms): 8 s on 16 vCPUs (AMD EPYC)."]}